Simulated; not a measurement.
{"formula": "ZnInAsTe", "space_group": "R3m", "property": "point defect", "of": {"defect": "Al on Zn's site"}, "method": {"name": "r²SCAN+rVV10 supercell at one k-point, searched from several starting structures in PBEsol, corrected for its size, and set against HSE06's band edges", "program": "VASP 6.6.1, with our DFT code for the band edges and the permittivity, and pydefect 0.10.1 for the correction", "known_error": "Twenty donors' levels were 0.15 eV from measured ones on average, but the seven deeper than 0.1 eV were 0.4 off and the worst 1.4; formation energies were 0.5 eV off for Schottky and Frenkel pairs, nearly all in halides, and a like calculation of neutral oxygen vacancies was 0.8 eV off."}, "notes": ["Charges from +1 to −1 were calculated, in a supercell of 48 atoms whose images lie 11.4 Å apart. There, at one mean-value k-point, away from Γ, VASP relaxed eleven defect structures with PBEsol, and then, with r²SCAN+rVV10, the best at each charge that the defect held. A relaxation stops, often at its first step in the second functional, once it is predicted to gain under 4 meV more in the first or 8 meV in the second, and that gain is counted. One that runs out of steps may have up to 50 meV left. The size correction (after Kumagai and Oba) uses a static permittivity of 12.9.", "Only the nearest neighbours are listed, so longer bonds may be left out.", "The remaining notes are on the crystal's structure and ground state.", "Without spin–orbit coupling, a narrow gap in r²SCAN+rVV10 of a compound of Sb, Te, Hg or Tl can be too wide as well as too narrow.", "With spin–orbit coupling a gap in r²SCAN+rVV10 is usually too narrow, so it needn't be nearer the real one than the gap without."], "caution": "Some of these results are doubtful; see the notes after them.", "values": {"host_band_gap_eV": 1.01, "stable_charges": [1, 0], "transition_levels": [{"charges": "+1/0", "above_valence_band_eV": 1.01, "below_conduction_band_eV": 0.01, "kind": "shallow donor"}], "formation_energy_with_fermi_level_at_valence_band_top_eV": {"+1": -0.4, "0": 0.61}, "formation_energy_with_fermi_level_in_mid_gap_eV": 0.11, "growth_for_these_energies": {"favours_the_defect": "most", "chemical_potentials_from_elements_at_0_K_eV": {"Al": -0.5, "Zn": -0.2}, "in_equilibrium_with": ["the phases into which the crystal would decompose, in its place", "solid InAs from the Materials Project", "solid ZnTe from the Materials Project", "solid InTe (structure by analogy)", "solid InAlAs₂ from Alexandria"]}}, "structure": {"cell": {"a": 4.303, "c": 21.095}, "sites": [["Zn", "3a", 0, 0, 0], ["In", "3a", 0, 0, 0.4875], ["As", "3a", 0, 0, 0.1149], ["Te", "3a", 0, 0, 0.6227]], "relaxed_in": "r²SCAN+rVV10", "starting_structure": "a calculated one, made by putting other elements into a structure from the Materials Project or the Crystallography Open Database and relaxing it with the learned potential PET-OMat"}, "ground_state": {"method": "r²SCAN+rVV10", "program": "our DFT code", "energy_above_hull_meV_per_atom": 10, "magnetic_order": "none"}, "notes_on_the_results": {"notes": ["Aligned by the mean electrostatic potential, HSE06's valence-band top lies 0.20 eV below r²SCAN+rVV10's, and its conduction-band bottom 0.16 eV above r²SCAN+rVV10's, whose gap is 0.66 eV with the supercell's settings. These values leave out spin–orbit coupling, which narrows the ground state's gap by 0.19 eV. Unless it is said below, a deep level stays put while those edges move, so its depth changes by that edge's shift.", "The level (+1/0) is shallow: no deeper state of its electron was found by a search that began in PBEsol, and a hydrogen-like model with a calculated band mass of 0.079 free-electron masses binds it by under 0.01 eV.", "At a charge of +1, it has 1 As at 2.44 Å and 3 Te at 2.67 Å, where Zn had 1 As at 2.42 Å and 3 Te at 2.65 Å.", "These energies put the crystal 10 meV per atom above its competing phases of other formulas, which is within the functional's error, so it is taken as level with them, which narrows the chemical potentials' range or fixes them.", "At a charge of −1 the extra electrons spread widely from each of the search's usual starting structures that settled in PBEsol, whose conduction band lies too low. So four distorted starting structures were relaxed again at a k-point where that band lies 0.21 eV higher. The lowest structure that kept those electrons localised was relaxed in r²SCAN+rVV10 at the usual k-point, and kept them there too.", "With the Fermi level at the valence-band top, the formation energy is 3.68 eV at a charge of −1. By these runs that charge is never stable, and in a larger cell the defect may not keep it.", "With the Fermi level less than 0.40 eV above the valence-band top its energy is below zero, so it would form until it had pushed the Fermi level back."]}, "run_times": {"this_property": ["Our DFT code, r²SCAN single point, 2 runs (4 atoms): 5 s (108 k-points) and 6 s (392 k-points) on 4 vCPUs.", "Our DFT code, r²SCAN single point with band energies, 5 runs (4 atoms, 196 k-points): from 7 s (bands at 4 k-points) to 19 s (bands at 150 k-points) on 4 vCPUs, summing to 52 s.", "Our DFT code, HSE06 single point with band energies (4 atoms, 196 k-points, bands at 2 k-points): 53 s on 16 vCPUs (AMD EPYC).", "Our DFT code, r²SCAN DFPT Γ-point phonons, permittivity and Born charges with their ground state (4 atoms, 392 k-points, further k-points of its own for the field's response): 73 s on 16 vCPUs (AMD EPYC).", "pydefect, finite-size charge corrections, 11 runs: 2 s each on 4 vCPUs (AMD EPYC), summing to 22 s.", "Its runs, timed or not, include those on the perfect crystal, and any on an element, but not those behind its hull of competing phases."]}}